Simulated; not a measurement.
{"formula": "Sr3CoMn2O9", "space_group": "C2/m", "property": "electric field gradients and quadrupole couplings", "method": {"name": "r²SCAN+U (U = 2.3 eV on Co and 1.7 eV on Mn)", "program": "dft", "known_error": "In our tests on 74 crystals, none a known magnet or with a U, 83 quadrupole couplings lay typically 10% from the measured ones, but small ones can be far off, and in four salts with nearly degenerate d orbitals Fe's Mössbauer splittings were mostly 1.6 to 3 times too large."}, "notes": ["The gradients are for atoms at rest. Vzz is the tensor's principal value of largest size. A coupling is the size of eQVzz/h, for the isotope's tabulated quadrupole moment Q (Stone, IAEA, INDC(NDS)-0833, 2021). A site's number counts its element's sites in the structure's order.", "The gradients are those of the magnetic state, whose order, uneven filling of the orbitals or slight distortion can give a site a gradient or an asymmetry that the structure's symmetry forbids. Where it makes a site's atoms differ, the largest is given. An NQR line leaves out the hyperfine field of that order, which would split it.", "The remaining notes are on the crystal's structure and ground state.", "r²SCAN+U can choose the wrong magnetic order, or give one to a crystal that really has none.", "With a U, an order of the d orbitals can distort a crystal far more than it really does."], "caution": "The crystal's structure or ground state is in some doubt; see the notes after the results.", "structure": {"cell": {"a": 9.447, "b": 5.399, "c": 6.674, "beta": 90.36}, "sites": [["Sr", "2a", 0, 0, 0], ["Sr", "4i", 0.3333, 0, 0.6666], ["Co", "2c", 0, 0, 0.5], ["Mn", "4i", 0.3333, 0, 0.1673], ["O", "2b", 0, 0.5, 0], ["O", "4e", 0.25, 0.25, 0], ["O", "4i", 0.1728, 0, 0.328], ["O", "8j", 0.0839, 0.2533, 0.6712]], "relaxed_in": "r²SCAN+U (U = 2.3 eV on Co and 1.7 eV on Mn)", "starting_structure": "a calculated one from the Alexandria database"}, "values": {"sites": {"Sr1": {"Vzz_1e21_V_per_m2": -0.62, "asymmetry": 0.7, "isotope": "87Sr", "quadrupole_coupling_size_MHz": 4.54, "highest_NQR_line_MHz": 0.725}, "Sr2": {"Vzz_1e21_V_per_m2": -0.57, "asymmetry": 0.64, "isotope": "87Sr", "quadrupole_coupling_size_MHz": 4.22, "highest_NQR_line_MHz": 0.68}, "Co": {"Vzz_1e21_V_per_m2": 19.4, "asymmetry": 0.17, "Vzz_axis": "at 45° to its shortest bond (to O)", "isotope": "59Co", "quadrupole_coupling_size_MHz": 197, "highest_NQR_line_MHz": 42.1}, "Mn": {"Vzz_1e21_V_per_m2": -0.53, "asymmetry": 0.28, "isotope": "55Mn", "quadrupole_coupling_size_MHz": 4.21, "highest_NQR_line_MHz": 1.25}, "O1": {"Vzz_1e21_V_per_m2": 8.21, "asymmetry": 0.04, "isotope": "17O", "quadrupole_coupling_size_MHz": 5.08, "highest_NQR_line_MHz": 1.52}, "O2": {"Vzz_1e21_V_per_m2": 8.59, "asymmetry": 0.01, "isotope": "17O", "quadrupole_coupling_size_MHz": 5.32, "highest_NQR_line_MHz": 1.6}, "O3": {"Vzz_1e21_V_per_m2": 9.19, "asymmetry": 0.25, "isotope": "17O", "quadrupole_coupling_size_MHz": 5.69, "highest_NQR_line_MHz": 1.69}, "O4": {"Vzz_1e21_V_per_m2": 8.86, "asymmetry": 0.1, "isotope": "17O", "quadrupole_coupling_size_MHz": 5.49, "highest_NQR_line_MHz": 1.64}}}, "ground_state": {"method": "r²SCAN+U", "program": "dft", "energy_above_hull_meV_per_atom": 49, "magnetic_order": "ferromagnetic", "kind_of_order_is_decided_in_this_method": false}, "notes_on_the_results": {"notes": ["By Löwdin's projections, Co's d orbitals hold 6.89 electrons, and dxy + dx²−y² − (dxz + dyz)/2 − dz² is +0.66, with z along the axis of Vzz. These counts move charge from anions to cations, so they compare only between sites with like neighbours, and to about 0.03 electron. A positive imbalance makes Vzz more positive, but uneven p orbitals, which aren't counted, often outweigh it.", "At Sr1, Sr2, Mn, O1, O2, O3 and O4, a coarser mesh of k-points may change the gradient by up to a quarter, or by 0.04 × 10²¹ V/m² where it is small.", "The remaining notes are on the crystal's structure and ground state.", "The crystal's structure is within 0.1 Å of space group P-3m1.", "The crystal's relaxation began in space group P-3m1 with 15 atoms in the primitive cell, and didn't keep that symmetry.", "The electrons with a U may settle in several states, and this is the lowest that a search found in this cell.", "The ground state's Fermi level lies about 0.4 eV below a gap of about 0.6 eV, with 1 hole between them for every 15 atoms.", "The crystal comes out as a metal with its U, which suits insulators: a U favours moments, and an order of charges or orbitals that would open a gap can be missed."]}, "run_times": {"this_property": ["r²SCAN+U single point with electric field gradients, 2 runs (15 atoms, spin-polarised): 44 s (486 k-points) and 84 s (1,152 k-points) on 16 vCPUs (AMD EPYC).", "r²SCAN+U single point (15 atoms, 576 k-points, spin-polarised): 66 s on 16 vCPUs (AMD EPYC).", "Together these used 52 vCPU-minutes."]}}